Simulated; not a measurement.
{"step": "CH3C(CH)CH* → CH3CCH* + CH*", "face": "Mo(110)", "about": "Part of a network of reactions for the thermal atomic layer deposition of Mo on itself. The slab was cut from the crystal at rev-vdW-DF2's lattice (a = 3.149 Å), and is 6.7 Å thick, with its lowest 50% of atoms held. In rev-vdW-DF2's tests of this slab with Cl, CO and an adatom, a finer k-mesh than the energies' moved an energy of adsorption by up to 0.03 eV (1.5%), a wider cell (where the site was the same) by 0.02 eV (0.8%), and more held layers by 0.02 eV (0.9%), where the percentages are of those energies' mean size. ", "method": "Plane-wave PAW DFT in our DFT code. rev-vdW-DF2 made the structures and vibrations, from starts that learned potentials proposed, and r²SCAN+rVV10, optB88-vdW and RPBE are single points on those structures. optB88-vdW is close kin to rev-vdW-DF2, so their agreement shows little, and RPBE has no dispersion, so it binds large fragments too weakly. A star marks what is adsorbed. Each fragment is alone in its cell on a clean face, where a film that grows is crowded and rough. Energies are electronic, with no zero-point energy unless they say so. The slab is Mo64, with its lowest 32 atoms held, in a cell of 1.12 nm² by 25 Å, with a dipole correction. Its k-mesh is 2×2 shifted for structures and 3×3 for energies, which are extrapolated from a Gaussian smearing of 0.2 eV. Each energy had a search for lower electronic states. rev-vdW-DF2's also tested for a magnet, and the other methods have spin only where it found one. Wavenumbers are with the slab held still, so by the reduced mass the stretch of a bond to one of its atoms is too low, by up to about half where that atom is much the lighter. Reactants and products are each at their lowest found, and apart, from runs that aren't among those timed here. Atoms count as bonded within 1.22 times the sum of their covalent radii plus 0.1 Å, and hollows of different stacking aren't told apart.", "search": "The learned potential PET-MAD began 18 scans and 40 guesses with the bonds half made, and refined the lowest, which it also tried at 24 other places. Another learned potential climbed from 32 copies of the lowest tops. DFT tried 1 of the lowest paths, and a lower one may exist. Moves between sites and conformers are taken to be faster than the step. One calculator jumped between all these structures, which is the likely cause of any warning on its trajectory's energy.", "known_errors": ["Against 15 barriers of small molecules on Ru, Rh, Ir and NiAl, derived from measurements (three are those of functionals that match molecular beams, one of them RPBE), the mean absolute error was 0.41 eV (46% of the mean size) in rev-vdW-DF2, 0.50 (55%) in r²SCAN+rVV10, 0.35 (39%) in optB88-vdW and 0.16 (18%) in RPBE. On average rev-vdW-DF2 put the 7 from the gas 0.56 eV (77%) too low, the 5 splittings on the surface 0.29 eV (31%) too low and the 3 recombinations 0.28 eV (22%) too high. In rev-vdW-DF2, 29 differences between them of over 0.2 eV (0.87 on average) were 58% off, and 86% had the right sign. So rev-vdW-DF2 missed our pass mark (0.2 eV and 25%, with differences under 50% off and 85% right in sign). RPBE met it. Trends between faces are barely tested. No measured case had a halogen, a precursor or a large ligand, or was on Mo or a silicide.", "A random 162 steps were searched again on PET-MAD alone, about three times as hard and from another seed. In rev-vdW-DF2 its top was over 0.1 eV lower (about 14% of a typical barrier) in 24, and that much higher in 11. Only 10 of the lower ones were converged saddles that lead to the products, and those were at most 0.5 eV lower.", "As a test of the program alone, VASP made r²SCAN+rVV10 single points on the same structures for 1099 steps of smaller fragments without spin. Its barriers differed from our DFT code's by a mean 0.004 eV (0.6% of their mean size), and by at most 0.03."], "outcome": "The top is a saddle that was converged on DFT's forces, with a negative curvature along its mode. DFT relaxations from its two sides gave the structures before and after it. Those could stop at 0.05 eV/Å, so either may be a shelf and no true minimum.", "top_above_the_reactants_eV": {"rev-vdW-DF2": 0.27, "r²SCAN+rVV10": 0.24, "optB88-vdW": 0.32, "RPBE": 0.32, "range": "0.08 eV, 28% of their mean size (0.08 eV without RPBE)"}, "reaction_energy_eV": {"rev-vdW-DF2": -1.12, "r²SCAN+rVV10": -1.28, "optB88-vdW": -1.09, "RPBE": -1.12, "range": "0.19 eV, 16% of their mean size (0.19 eV without RPBE)", "signs": "agree"}, "rates": {"about": "By transition-state theory, at kT/h over the highest in free energy of the top and the two sides, with no tunnelling, diffusion or count of equivalent paths. Where two fragments meet, a constant is per site, and is to be multiplied by both coverages. The adsorbate's atoms vibrate harmonically on a rigid slab, with imaginary modes and those under 50 cm⁻¹ raised to that, which understates the entropy of what is loosely bound.", "°C": [200, 300, 400], "forward": {"rev-vdW-DF2_zero_point_change_to_the_top_eV": -0.05, "rev-vdW-DF2_prefactor_over_the_top_at_300_°C_per_s": "4.2e+12", "log10_rate_constant_per_s": {"rev-vdW-DF2": [10.3, 10.7, 11.0], "r²SCAN+rVV10": [10.6, 11.0, 11.3], "optB88-vdW": [9.8, 10.3, 10.7], "RPBE": [9.7, 10.2, 10.7], "range": [0.9, 0.8, 0.6], "range_without_RPBE": [0.8, 0.7, 0.6]}}, "backward": {"rev-vdW-DF2_zero_point_change_to_the_top_eV": 0.01, "rev-vdW-DF2_prefactor_over_the_top_at_300_°C_per_s": "3.4e+12", "log10_rate_constant_per_s": {"rev-vdW-DF2": [-2.4, 0.2, 2.1], "r²SCAN+rVV10": [-3.8, -0.9, 1.1], "optB88-vdW": [-2.5, 0.1, 1.9], "RPBE": [-2.9, -0.2, 1.7], "range": [1.4, 1.1, 1.0], "range_without_RPBE": [1.4, 1.1, 1.0]}}}, "in_rev-vdW-DF2": {"apart": {"CH3C(CH)CH*": "C to 3 Mo (×2); C to 1 Mo", "CH*": "C to 4 Mo", "CH3CCH*": "C to 3 Mo (×2)"}, "along_the_path": {"before": {"eV_against_the_top_on_the_structures_mesh": -0.2, "parting_C1–C3_Å": 1.52, "bonded": "C to 3 Mo (×3)"}, "top": {"eV_against_the_top_on_the_structures_mesh": 0.0, "parting_C1–C3_Å": 1.88, "bonded": "C to 3 Mo (×3)"}, "after": {"eV_against_the_top_on_the_structures_mesh": -0.77, "parting_C1–C3_Å": 2.76, "bonded": "C to 4 Mo; C to 3 Mo (×2)"}}, "at_the_top": {"bonds_to_the_slab_Å": {"C1–Mo(s)": [2.14, 2.14, 2.29], "C3–Mo(s)": [2.25, 2.35, 2.5], "C4–Mo(s)": [2.19, 2.23, 2.25]}, "own_bonds_Å": {"C1–H2": 1.1, "C1–C3": 1.88, "C3–C4": 1.47, "C4–H5": 1.11, "C3–C6": 1.52, "C6–H7": 1.1, "C6–H8": 1.1, "C6–H9": 1.1}, "bader_charge_e": -1.69, "bader_charges_e": {"C1": -0.83, "H2": 0.07, "C3": -0.35, "C4": -0.7, "H5": 0.05, "C6": 0.04, "H7": 0.02, "H8": 0.01, "H9": 0.01}, "work_function_eV": {"clean": 4.84, "with_it": 4.36}, "d_band_centre_of_the_bonded_atoms_when_clean_eV": -0.21, "largest_move_of_a_slab_atom_Å": 0.14, "wavenumbers_cm-1": "359i 146 184 226 260 296 375 397 424 548 556 671 729 856 888 973 997 1095 1128 1342 1421 1426 2912 2919 2985 3004 3015", "structure_Å": "C1 0.00 0.00 1.40; H2 0.05 -0.33 2.45; C3 0.06 1.85 1.73; C4 -1.16 2.65 1.54; H5 -1.62 3.00 2.48; C6 0.67 1.92 3.13; H7 0.90 2.98 3.35; H8 1.60 1.35 3.19; H9 -0.03 1.56 3.89; Mo(s) -0.62 -1.55 0.06; Mo(s) -1.61 0.97 0.10; Mo(s) 1.32 1.02 0.06; Mo(s) 0.30 3.51 0.09; Mo(s) -2.46 3.58 0.05"}}, "run_times": ["a search for a fragment's poses with the learned potential PET-MAD (73 atoms): 127 s on 16 vCPUs (AMD EPYC).", "a search for a step's saddles with the learned potential PET-MAD (73 atoms): 541 s on 16 vCPUs (AMD EPYC).", "rev-vdW-DF2 search for a saddle and its ends in our DFT code, with the learned potential PET-MAD choosing the steps (73 atoms): 359 s on 16 vCPUs (AMD EPYC).", "rev-vdW-DF2 relaxation of a slab in our DFT code (64 atoms): 29 s on 16 vCPUs (AMD EPYC).", "rev-vdW-DF2 single point on a slab in our DFT code, with a search for lower electronic states, 3 runs (64 to 73 atoms): 20 to 281 s each on 16 vCPUs (AMD EPYC).", "r²SCAN+rVV10 single point on a slab in our DFT code, with a search for lower electronic states, 2 runs (64 to 73 atoms): 140 to 166 s each on 16 vCPUs (AMD EPYC).", "optB88-vdW single point on a slab in our DFT code, with a search for lower electronic states, 2 runs (64 to 73 atoms): 41 to 53 s each on 16 vCPUs (AMD EPYC).", "RPBE single point on a slab in our DFT code, with a search for lower electronic states, 2 runs (64 to 73 atoms): 45 to 66 s each on 16 vCPUs (AMD EPYC).", "searches for saddles and their ends with a learned potential, and not DFT (73 atoms): 11 s on one shared H100.", "rev-vdW-DF2 force constants of an adsorbate by finite differences in our DFT code, 2 runs (73 atoms): 324 to 365 s each on 16 vCPUs (AMD EPYC)."]}